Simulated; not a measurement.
{"formula": "Na3Co(AsO4)(CO3)", "space_group": "P2_1", "property": "magnetic ground state among collinear orders", "method": {"name": "r²SCAN+U (U = 2.3 eV on Co)", "program": "dft", "known_error": "On oxides and halides with a U in our tests, it told rightly whether a magnet has a net moment or is an antiferromagnet in 158 of 184, missed measured ordered moments by 0.3 μB on average, and gave an order to 10 of 11 that really have none. Its competing phases and elements may have used any of our builds. Put on one zero, their energies agreed within 0.13 meV per atom in nine of ten, but about one magnetic run in fifty ended in another state."}, "notes": ["The moments are spins alone, and a site's is that within a sphere whose radius is about 0.4 of its atom's shortest bond.", "A label such as O6 counts that element's sites, in the structure's order.", "In our tests on oxides, the gap in r²SCAN with a U missed measured ones by 0.5 eV on average, and was about as often too wide as too narrow.", "With a U, an order of the d orbitals can distort a crystal far more than it really does."], "caution": "Some of these results are doubtful; see the notes after them.", "values": {"magnetic_order": "antiferromagnetic", "kind_of_order_is_decided_in_this_method": true, "net_moment_μB_per_formula_unit": 0.0, "site_moments_μB": {"Co": [2.6, -2.6], "O6": [0.03, -0.03]}, "list_of_orders": [{"order": "the ground state's order (spins opposed in half of the Co–Co pairs at 4.85 Å, none at 5.13 Å and half at 7.52 Å)", "energy_meV_per_magnetic_atom": -2.9}, {"order": "spins opposed in half of the Co–Co pairs at 4.85 Å, all at 5.13 Å and half at 7.52 Å", "energy_meV_per_magnetic_atom": -2.8}, {"order": "spins opposed in none of the Co–Co pairs at 4.85 Å, all at 5.13 Å and all at 7.52 Å", "energy_meV_per_magnetic_atom": -0.5}, {"order": "spins opposed in all of the Co–Co pairs at 4.85 Å, none at 5.13 Å and all at 7.52 Å", "energy_meV_per_magnetic_atom": -0.5}, {"order": "parallel spins", "energy_meV_per_magnetic_atom": 0}]}, "structure": {"cell": {"a": 5.132, "b": 6.751, "c": 9.067, "beta": 90.31}, "sites": [["Na", "2a", 0.2283, 0, 0.0799], ["Na", "2a", 0.2468, 0.7497, 0.7457], ["Na", "2a", 0.2479, 0.2492, 0.7461], ["Co", "2a", 0.2126, 0.5031, 0.3511], ["C", "2a", 0.2761, 0.4999, 0.0586], ["As", "2a", 0.3059, 0.9999, 0.4147], ["O", "2a", 0.0563, 0.503, 0.1278], ["O", "2a", 0.1686, 0.9986, 0.5824], ["O", "2a", 0.2221, 0.1967, 0.3092], ["O", "2a", 0.2265, 0.8031, 0.3073], ["O", "2a", 0.2779, 0.4996, 0.9168], ["O", "2a", 0.3655, 0.4987, 0.5597], ["O", "2a", 0.4898, 0.4968, 0.1329]], "relaxed_in": "r²SCAN+U (U = 2.3 eV on Co)", "starting_structure": "a calculated one from the Materials Project"}, "ground_state": {"method": "r²SCAN+U", "program": "dft", "energy_above_hull_meV_per_atom": 0}, "notes_on_the_results": {"notes": ["By their coarse meshes of k-points, the list's energies can be several meV off.", "The crystal's structure is within 0.1 Å of space group P2_1/m.", "The crystal's relaxation began in space group P2_1/m with 26 atoms in the primitive cell, and didn't keep that symmetry.", "Spins are opposed in half of the Co–Co pairs at 4.85 Å and in none at 5.13 Å. The spins form alternating (012) layers, 3.8 Å apart.", "This is the lowest state found from 11 collinear starts. The list's distances and energies, per Co, are from rougher runs with fewer k-points, on the structure relaxed from parallel spins. With the full k-points, and relaxed only where that promised a gain, this state lies 2.9 meV per Co below parallel spins. Relaxing this order promised next to no gain, so its structure is the one to which the parallel start relaxed. The list leaves out further states, from −0.5 up.", "The electrons with a U may settle in several states, and this is the lowest that a search found in this cell. The orbitals with a U have less symmetry than the starting structure, and the atoms were free to follow."]}}